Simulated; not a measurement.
{"film": "amorphous InGaZnO₄", "defect": "one added H", "method": "Plane-wave PAW DFT in VASP 6.6.1, with the potentials In_d, Ga_d_GW, Zn, O and H, at 450 eV, in a periodic amorphous cell of about 72 metal atoms, made self-consistent at the one k-point (¼, ¼, ¼). Each run begins with a rough one in PBEsol, which in a charged cell gives a BRMIX warning, as it starts from neutral atoms. Every run is a single point at a structure that r²SCAN relaxed in our DFT code, in a cell that a learned potential had quenched. A defect's structure is a minimum from a search about one site. It needn't be the lowest there, nor its charge the stable one. The cell has one defect for about 100 O, and a uniform background cancels any charge. Its O are matched to the perfect film's by the least movement, which also names any vacant site, and a distance from the defect is from the nearest of that site and its H. r²SCAN and LAK are meta-GGAs, and HSE06 is a screened hybrid. A shift is a core electron's binding energy, as XPS sees it, less its element's mean in the perfect cell. An initial-state shift has no hole, and is that of the depth of r²SCAN's 1s level, for the metals too. A shift with the hole comes from the cost in total energy of taking an electron from one atom's O 1s, In 3d, Ga 2p or Zn 2p shell and out of the cell, while the valence electrons relax, without spin, and the atoms and the other core electrons are held. That cost less the 1s level's depth is set against its mean over eight O, or two atoms of that metal, drawn at random from the perfect cell, and the difference is added to the initial-state shift. A defect's cell is aligned with the perfect one on the levels of the half of the atoms that lie furthest from the defect. The atoms described are any hydroxyl's O, the nearest metal to any H on metal and, where electrons are trapped, the nearby metal or pair of metals whose spheres gain most s electrons in r²SCAN. Beside an H, those must also match the metals that hold the electrons in our DFT code. If that leaves no O or no metal, the most changed one is added, which is that within 4 Å whose 1s level the defect moves most, up or down. In, Ga and Zn count as bonded to O within 2.65, 2.35 and 2.5 Å, and to H within 2.45, 2.2 and 2.25, and H to O within 1.3.", "film's_making": "The film is modelled by 8 cubic, periodic and stoichiometric cells of 168 atoms, with no surface and no hydrogen of their own. A learned potential cooled each from a melt, at 10 K/ps from 1,900 to 700 K, at no pressure. r²SCAN relaxed the cells to zero pressure, though a cube keeps a shear stress of about 1 GPa, and aged them: it put a vacancy (neutral, and +2) or a proton at each O, or a hydride beside each metal atom, relaxed, undid that and relaxed again, and kept any form that was over 0.04 eV lower with no O–O or metal–metal bond. A wider search can still find lower ones. A sputtered or ALD film isn't made so, and its structure may differ.", "known_errors": "An initial-state shift can have the wrong sign beside a defect: in our first 450 or so defects, r²SCAN's hole added 0.4 to 1.0 eV at a hydroxyl, and took 0.3 to 1.0 eV from a metal with trapped electrons, 0.2 ± 0.1 from a hydride's metal and 0.1 ± 0.2 from an O beside a vacancy. Beside a charged defect that was alone, with no free carriers, the shifts would be roughly 0.2 eV higher for each positive charge and lower for each negative one, which can be 100% of them, and that isn't added. The few drawn atoms leave the zero of the shifts with a hole unsure by about 0.04 eV, or 8% of a shift of 0.5 eV. In five defects' cells, a cutoff of 600 eV or four k-points moved r²SCAN's shifts by at most 0.01 eV, or 2% of their mean size. Between gases, such shifts were within about 5% of those of PySCF with all electrons, though each metal had only two or three gases. No larger cell was tried, and no second code has repeated a film.", "lab_check": "Against hydroxyls' measured O 1s shifts in eight crystalline hydroxides and oxyhydroxides, r²SCAN's were 14% (0.16 eV) off on average, mostly too small, which passes our bar of 25%. LAK's and HSE06's were 12% off. In amorphous InGaZnO₄, ZnGa₂O₄ and ZnAl₂O₄, seven separations of O 1s from a metal's line, less the same in that metal's own oxide, were 92% (0.23 eV) off in r²SCAN, which misses that bar, though the sources themselves scatter by 0.1 to 0.3 eV. The shifts of metal–metal bonds in GaSe and InSe had the right sign and were 33% too small, but are too few for a test. No shift at a vacancy or a hydride was checked.", "series": "XPS shifts: added H atoms in amorphous InGaZnO₄", "cell": {"name": "cell 2, site 83", "atoms_with_no_defect": "In24 Ga24 Zn24 O96", "side_Å": 12.93, "film's_density_g/cm³": 5.84}, "charge": "−1", "hydrogen_is": "H on metal", "atoms_within_4_Å_of_the_defect_or_described_below,_by_their_numbers_in_this_cell,_xyz_in_Å": "H 168: 0.00 0.00 0.00; Zn 63: 1.49 -0.51 -0.56; Zn 66: -1.09 -0.33 1.30; O 109: 0.39 2.40 0.44; O 159: -1.32 -2.12 0.51; Zn 48: 1.38 1.37 1.75; O 99: 0.21 0.18 2.81; Zn 58: 0.58 2.36 -1.47; O 158: 1.24 -2.24 -1.34; O 79: 2.12 1.05 -1.67; O 98: 2.78 0.28 0.79; O 107: -3.03 0.07 -1.00; O 164: -2.68 0.67 1.80; Zn 53: -2.61 -1.84 -0.89; O 101: -0.68 1.81 -2.90; In 21: 0.09 -1.96 -3.01; Ga 29: -3.34 1.38 0.24; Zn 57: 0.81 -1.59 3.22; O 93: -1.89 -1.45 -2.81; Ga 34: -0.31 -3.57 0.88; Zn 67: -1.08 3.41 1.02; In 4: -2.41 0.78 -2.85; O 87: -2.53 2.99 -0.21", "about_this_form": ["This form came from a search for H on metal, which usually isn't the lowest at this charge: in r²SCAN a hydroxyl beside a metal–metal bond is often lower.", "The film doesn't go back once this defect is undone, so its changes include a lasting rearrangement."], "atoms": [{"line": "O 1s of atom 109", "is": "the most changed O within 4 Å", "neighbours_(and_how_many_O_each_metal_has)": "Zn at 1.87 Å (4 O), Zn at 1.92 Å (4 O), Zn at 1.94 Å (4 O), Zn at 2.14 Å (5 O)", "from_the_defect_Å": 2.47, "in_the_perfect_film": "Zn at 1.94 Å (4 O), Zn at 1.97 Å (4 O), Zn at 1.98 Å (4 O), Zn at 2.11 Å (4 O)", "moved_from_there_Å": 0.9, "initial-state_shift_in_r²SCAN_eV": -0.78, "of_which_the_change_from_the_perfect_film_eV": -0.58, "shift_with_the_hole_eV": {"r²SCAN": -0.64, "LAK": -0.71, "HSE06": -0.73}}, {"line": "Zn 2p of atom 63", "is": "the nearest metal to an H on metal", "neighbours": "O at 1.91, 2.01 and 2.03 Å; H at 1.67 Å; nearest metal Zn at 2.98 Å", "from_the_defect_Å": 1.67, "in_the_perfect_film": "O at 1.90, 2.11, 2.12, 2.14 and 2.18 Å; nearest metal Ga at 2.82 Å", "moved_from_there_Å": 1.18, "initial-state_shift_in_r²SCAN_eV": 0.45, "of_which_the_change_from_the_perfect_film_eV": 0.42, "shift_with_the_hole_eV": {"r²SCAN": -0.02, "LAK": -0.05, "HSE06": -0.05}}], "other_atoms_within_4_Å": {"columns": "the atom (and its neighbours), its distance from the defect in Å, its initial-state shift in r²SCAN, and the change in that from the perfect film, in eV", "rows": ["Zn 66 (3 O and 1 H, was 4 O) 1.73 0.33 0.43", "O 159 (GaZn2) 2.55 -0.41 -0.20", "Zn 48 (4 O) 2.61 -0.18 -0.11", "O 99 (Zn4) 2.83 0.33 0.14", "Zn 58 (4 O) 2.84 -0.63 -0.10", "O 158 (In2Zn) 2.88 -0.42 -0.01", "O 79 (InGaZn2) 2.90 0.00 0.17", "O 98 (InGaZn2) 2.90 0.36 0.02", "O 107 (InGaZn) 3.19 -0.40 0.03", "O 164 (InGaZn) 3.30 -0.31 0.14", "Zn 53 (4 O) 3.32 0.08 0.00", "O 101 (InGaZn) 3.49 -0.57 0.10", "In 21 (5 O) 3.59 -0.01 -0.04", "Ga 29 (4 O) 3.63 -0.32 0.13", "Zn 57 (4 O) 3.68 -0.19 0.14", "O 93 (In2GaZn) 3.68 0.39 0.08", "Ga 34 (4 O) 3.69 -0.26 -0.03", "Zn 67 (4 O) 3.72 -0.19 -0.15", "In 4 (5 O) 3.82 -0.05 0.12", "O 87 (InGaZn) 3.92 0.10 0.21"]}, "initial-state_shifts_in_r²SCAN_of_the_cell's_96_O": {"mean_change_from_the_perfect_film_of_the_11_within_4_Å_eV": 0.01, "greatest_eV": {"here": 0.69, "at_the_same_sites_in_the_perfect_film": 0.64}, "number_over_+0.8_eV": {"here": 0, "at_the_same_sites_in_the_perfect_film": 0}}, "rough_addition_to_the_shifts_beside_the_defect_if_it_were_alone,_with_no_background_or_free_carriers,_as_a_point_charge_in_the_film's_calculated_static_permittivity_eV": -0.2, "mean_seconds_for_one_hole_on_16_vCPUs,_with_the_last_two_starting_from_r²SCAN's_orbitals": {"the start in PBEsol": 234, "r²SCAN": 376, "LAK": 468, "HSE06": 2474}, "run_times": ["r²SCAN ground state, with core levels and field gradients, in VASP, 2 runs (168 to 169 atoms): 757 to 1,333 s each on 16 vCPUs (AMD EPYC, Intel Xeon).", "single points with a core hole in r²SCAN, then LAK, then HSE06, in VASP, 2 runs (169 atoms): 3,008 to 4,103 s each on 16 vCPUs (AMD EPYC, Intel Xeon).", "LAK ground state, with core levels and field gradients, in VASP (169 atoms): 879 s on 16 vCPUs (AMD EPYC).", "HSE06 ground state, with core levels and field gradients, in VASP (169 atoms): 3,493 s on 16 vCPUs (Intel Xeon)."]}